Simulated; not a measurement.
{"series": "Capture at the levels of As_O in α-quartz SiO₂", "what_changes": "the charge", "about": "These values are gathered from the members' own records, and the series may have further members that aren't given here. A pair of members is compared in the methods that have both. The methods disagree on it if two put it in opposite orders, each by more than any stated margin, and it's otherwise too close to tell if one is within that margin. Signs are counted likewise. A percentage is null where the mean size is within the margin. Agreement between methods doesn't show that they're right.", "quantities": [{"quantity": "the level above the valence band, in eV", "methods_and_checks": ["DFT, in supercells of 120 to 224 sites, with the screened hybrid HSE06, r²SCAN with 1/ε∞ of exact exchange (DD-r²SCAN), the middle-range hybrid HISS and plain r²SCAN. Each has its own band edges and its own curves, along the line between the two charges' minima. A small v is a vacancy. HSE06's levels passed their lab check, missing 55 measured ones, mostly in Si, Ge and GaN, by 0.13 eV on average (10% of the gap), while HISS's and r²SCAN's failed it. HSE06's differences within a host missed by 0.14 eV, nearly their own mean size, its only three in oxides were about 0.4 eV too shallow, and no gate oxide or silicon nitride was checked."], "members": [{"member": "(+3/+2)", "note": "Its own record has further notes. In As_O(+3), As has left its site. In As_O(+2), As has left its site. ", "HSE06": 1.26, "DD-r²SCAN": 2.66, "HISS": 1.83, "r²SCAN": 0.33}, {"member": "(+1/0)", "note": "Its own record has further notes. ", "HSE06": 2.6, "DD-r²SCAN": 4.01, "HISS": 3.22, "r²SCAN": 1.65}, {"member": "(0/-1)", "note": "Its own record has further notes. ", "HSE06": 5.15, "DD-r²SCAN": 6.95, "HISS": 5.93, "r²SCAN": 4.28}], "agreement": {"margin": 0.03, "all methods": {"on_each_member's_sign": {"agree": 3, "disagree": 0}, "on_each_pair's_order": {"agree": 3, "disagree": 0}}, "DD-r²SCAN against HSE06": {"on_each_member's_sign": {"agree": 3, "disagree": 0}, "on_each_pair's_order": {"agree": 3, "disagree": 0}, "mean_difference": 1.54, "mean_absolute_difference_as_percent_of_the_mean_size": 51.2, "mean_absolute_difference_in_changes_between_members_as_percent_of_their_mean_size": 10.3}, "HISS against HSE06": {"on_each_member's_sign": {"agree": 3, "disagree": 0}, "on_each_pair's_order": {"agree": 3, "disagree": 0}, "mean_difference": 0.657, "mean_absolute_difference_as_percent_of_the_mean_size": 21.9, "mean_absolute_difference_in_changes_between_members_as_percent_of_their_mean_size": 5.4}, "r²SCAN against HSE06": {"on_each_member's_sign": {"agree": 3, "disagree": 0}, "on_each_pair's_order": {"agree": 3, "disagree": 0}, "mean_difference": -0.917, "mean_absolute_difference_as_percent_of_the_mean_size": 30.5, "mean_absolute_difference_in_changes_between_members_as_percent_of_their_mean_size": 2.1}}}, {"quantity": "the mean of the two charges' relaxation energies, in eV", "methods_and_checks": ["DFT, in supercells of 120 to 224 sites, with the screened hybrid HSE06, r²SCAN with 1/ε∞ of exact exchange (DD-r²SCAN), the middle-range hybrid HISS and plain r²SCAN. Each has its own band edges and its own curves, along the line between the two charges' minima. A small v is a vacancy. These missed their lab check: 20 in HSE06, mostly in GaN, were too large by 0.17 eV on average (53% of their mean), as an offset and not a factor, though changes within a host were good to 28%."], "members": [{"member": "(+3/+2)", "note": "Its own record has further notes. In As_O(+3), As has left its site. In As_O(+2), As has left its site. ", "HSE06": 1.88, "DD-r²SCAN": 2.1, "HISS": 2.04, "r²SCAN": 1.74}, {"member": "(+1/0)", "note": "Its own record has further notes. ", "HSE06": 1.57, "DD-r²SCAN": 1.78, "HISS": 1.73, "r²SCAN": 1.43}, {"member": "(0/-1)", "note": "Its own record has further notes. ", "HSE06": 0.97, "DD-r²SCAN": 0.99, "HISS": 0.99, "r²SCAN": 0.95}], "agreement": {"margin": 0.03, "all methods": {"on_each_member's_sign": {"agree": 3, "disagree": 0}, "on_each_pair's_order": {"agree": 3, "disagree": 0}}, "DD-r²SCAN against HSE06": {"on_each_member's_sign": {"agree": 3, "disagree": 0}, "on_each_pair's_order": {"agree": 3, "disagree": 0}, "mean_difference": 0.15, "mean_absolute_difference_as_percent_of_the_mean_size": 10.2, "mean_absolute_difference_in_changes_between_members_as_percent_of_their_mean_size": 22.0}, "HISS against HSE06": {"on_each_member's_sign": {"agree": 3, "disagree": 0}, "on_each_pair's_order": {"agree": 3, "disagree": 0}, "mean_difference": 0.113, "mean_absolute_difference_as_percent_of_the_mean_size": 7.7, "mean_absolute_difference_in_changes_between_members_as_percent_of_their_mean_size": 15.4}, "r²SCAN against HSE06": {"on_each_member's_sign": {"agree": 3, "disagree": 0}, "on_each_pair's_order": {"agree": 3, "disagree": 0}, "mean_difference": -0.1, "mean_absolute_difference_as_percent_of_the_mean_size": 6.8, "mean_absolute_difference_in_changes_between_members_as_percent_of_their_mean_size": 13.2}}}, {"quantity": "the classical barrier to capturing an electron, in eV, where the level is in the gap and the curves give one under 2.5", "methods_and_checks": ["DFT, in supercells of 120 to 224 sites, with the screened hybrid HSE06, r²SCAN with 1/ε∞ of exact exchange (DD-r²SCAN), the middle-range hybrid HISS and plain r²SCAN. Each has its own band edges and its own curves, along the line between the two charges' minima. A small v is a vacancy. These missed their lab check: half of 16 in HSE06 were 0.12 to 2.3 eV where the measured activation energy is under 0.09, so a high one doesn't show that the real capture is slow."], "members": [{"member": "(+3/+2)", "note": "Its own record has further notes. In As_O(+3), As has left its site. In As_O(+2), As has left its site. HSE06's is over 2.5."}, {"member": "(+1/0)", "note": "Its own record has further notes. HSE06's and r²SCAN's rest on an extended curve."}, {"member": "(0/-1)", "note": "Its own record has further notes. "}]}]}